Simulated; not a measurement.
{"formula": "CuIn2", "space_group": "C2/c", "property": "relaxed structure and formation energy", "method": {"name": "r²SCAN", "program": "dft", "known_error": "On alloys and other crystals with few anions or none in our tests, it missed measured formation enthalpies by 0.05 eV per atom and volumes by 1.5% on average. Its competing phases and elements may have used any of our builds. Put on one zero, their energies agreed within 0.13 meV per atom in nine of ten, but about one magnetic run in fifty ended in another state."}, "notes": ["The hull is built from a list of measured and predicted phases of these elements, in the same method. Most of those were relaxed by a learned potential and then loosely by DFT, which in a few left the potential's cell as it was.", "In our tests the cohesive energies of 22 transition metals missed by 0.4 eV per atom on average, and a compound carries its elements' errors in proportion.", "The states at the Fermi level are averaged over about 0.1 eV.", "The formation energy is relative to fcc Cu and tetragonal In."], "values": {"formation_energy_eV_per_atom": -0.022, "energy_above_hull_meV_per_atom": 56, "cohesive_energy_eV_per_atom": 2.92, "band_gap_eV": 0.0, "states_at_fermi_level_per_eV_per_atom": 0.34, "unenhanced_sommerfeld_coefficient_mJ_per_K2_per_mol_of_atoms": 0.81, "density_g_per_cm3": 8.3, "volume_Å3_per_atom": 19.54, "magnetic_order": "none", "dimensions_of_bonding": 3, "is_polar": false, "nearest_neighbours_Å": {"Cu–Cu": 2.67, "Cu–In": 2.8}, "neighbours": {"Cu": "2 Cu at 2.67 Å and 8 In (2 at 2.80, 2 at 2.81 and 4 at 2.83 Å)", "In": "4 Cu (1 at 2.80, 1 at 2.81 and 2 at 2.83 Å) and 11 In at 3.05 to 3.51 Å"}, "lowest_mixture_of_other_formulas": [{"formula": "CuIn", "space_group": "P6/mmm", "share_of_atoms": 0.667, "formation_energy_eV_per_atom": -0.061, "structure_is_from": "Alexandria"}, {"formula": "In", "space_group": "Cmce", "share_of_atoms": 0.333, "formation_energy_eV_per_atom": -0.019, "lies_below_the_elements_reference": true, "structure_is_by_analogy": true}], "energy_above_that_mixture_meV_per_atom": 25}, "structure": {"cell": {"a": 8.448, "b": 6.63, "c": 5.343, "beta": 128.41}, "sites": [["Cu", "4e", 0, 0.0001, 0.25], ["In", "8f", 0.1628, 0.3371, 0.1639]], "relaxed_in": "r²SCAN", "before_relaxation": {"source": "a calculated one from the Alexandria database", "space_group": "C2/c", "cell": {"a": 8.325, "b": 6.755, "c": 5.366, "beta": 125.69}, "sites": [["Cu", "4e", 0, 0.001, 0.25], ["In", "8f", 0.1616, 0.3392, 0.1666]]}}, "notes_on_the_results": {"notes": ["DFT reaches this structure both by itself and after a learned potential has taken the relaxation's first steps. No distortion of lower symmetry was looked for, except any that an order of spins or orbitals brings, so the crystal may be unstable against one.", "The crystal's structure is within 0.1 Å of space group I4/mcm.", "The crystal lies 56 meV per atom above another structure of this formula, one built by analogy with a form of AuIn₂, in space group Fm-3m. That structure has a formation energy of −0.078 eV per atom and 20.6 Å³ per atom, and is listed with 3 atoms in its primitive cell. On its own mesh of k-points, that structure's gap is zero in r²SCAN.", "No lower state came from starting with parallel spins."]}, "run_times": {"relaxation_and_ground_state": ["The learned potential PET-MAD, first guess at the structure, which DFT may not use (6 atoms): 10 s on 4 vCPUs (AMD EPYC).", "r²SCAN single point, 5 runs (6 atoms): from 11 s (294 k-points, light settings) to 22 s (294 k-points, spin-polarised, light settings) on 4 vCPUs (Intel Xeon), summing to 89 s.", "r²SCAN relaxation, 4 runs (6 atoms): from 10 s (7×7×7 k-mesh, 4 steps) to 16 s (810 k-points, 7 steps) on 16 vCPUs, summing to 51 s.", "r²SCAN relaxation (6 atoms, 5×5×5 k-mesh, 8 steps): 19 s on 4 vCPUs (Intel Xeon).", "r²SCAN single point with band energies (6 atoms, 360 k-points, bands at 476 k-points): 10 s on 16 vCPUs (AMD EPYC).", "Together these used 24 vCPU-minutes."]}}